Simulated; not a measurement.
{"step": "RuOF4* + B* → RuOF3* + BF*", "face": "Ru(0001)", "about": "Part of a network of reactions for the thermal atomic layer deposition of Ru on itself. The slab was cut from the crystal at rev-vdW-DF2's lattice (a = 2.711, c = 4.276 Å), and is 6.4 Å thick, with its lowest 50% of atoms held. In rev-vdW-DF2's tests of this slab with Cl, CO and an adatom, a finer k-mesh than the energies' moved an energy of adsorption by up to 0.01 eV (0.5%), a wider cell (where the site was the same) by 0.01 eV (0.6%), and more held layers by 0.07 eV (3.3%), where the percentages are of those energies' mean size.", "method": "Plane-wave PAW DFT in our DFT code. rev-vdW-DF2 made the structures and vibrations, from starts that learned potentials proposed, and r²SCAN+rVV10, optB88-vdW and RPBE are single points on those structures. optB88-vdW is close kin to rev-vdW-DF2, so their agreement shows little, and RPBE has no dispersion, so it binds large fragments too weakly. A star marks what is adsorbed. Each fragment is alone in its cell on a clean face, where a film that grows is crowded and rough. Energies are electronic, with no zero-point energy unless they say so. The slab is Ru64, with its lowest 32 atoms held, in a cell of 1.02 nm² by 22.5 Å, with a dipole correction. Its k-mesh is 2×2 shifted for structures and 3×3 shifted for energies, which are extrapolated from a Gaussian smearing of 0.2 eV. Each energy had a search for lower electronic states. rev-vdW-DF2's also tested for a magnet, and the other methods have spin only where it found one. Wavenumbers are with the slab held still, so by the reduced mass the stretch of a bond to one of its atoms is too low, by up to about half where that atom is much the lighter. Reactants and products are each at their lowest found, and apart, from runs that aren't among those timed here. For a metal complex that any cycle doses, a whole silane, H2, O2, O3 and N2O, that is only among the forms in which it lands from the gas. Atoms count as bonded within 1.22 times the sum of their covalent radii plus 0.1 Å, and hollows of different stacking aren't told apart.", "search": "The learned potential PET-MAD began 18 scans and 40 guesses with the bonds half made, and refined the lowest, which it also tried at 24 other places. Another learned potential climbed from 32 copies of the lowest tops. DFT tried 3 of the lowest paths, and a lower one may exist. Moves between sites and conformers are taken to be faster than the step. One calculator jumped between all these structures, which is the likely cause of any warning on its trajectory's energy.", "known_errors": ["Against 15 barriers of small molecules on Ru, Rh, Ir and NiAl, derived from measurements (three are those of functionals that match molecular beams, one of them RPBE), the mean absolute error was 0.41 eV (46% of the mean size) in rev-vdW-DF2, 0.50 (55%) in r²SCAN+rVV10, 0.35 (39%) in optB88-vdW and 0.16 (18%) in RPBE. On average rev-vdW-DF2 put the 7 from the gas 0.56 eV (77%) too low, the 5 splittings on the surface 0.29 eV (31%) too low and the 3 recombinations 0.28 eV (22%) too high. In rev-vdW-DF2, 29 differences between them of over 0.2 eV (0.87 on average) were 58% off, and 86% had the right sign. So rev-vdW-DF2 missed our pass mark (0.2 eV and 25%, with differences under 50% off and 85% right in sign). RPBE met it. Trends between faces are barely tested. No measured case had a halogen, a precursor or a large ligand, or was on Mo or a silicide.", "In all 26 whole reactions that were checked against tabulated enthalpies (of metal halides, carbonyls and RuO₄), all four methods put the way from the gaseous precursor to the film too far uphill, by a mean 1.6 to 1.9 eV a molecule (47% to 57% of the mean size). Their spread doesn't show this error, and how it's shared among the steps is unknown.", "A random 162 steps were searched again on PET-MAD alone, about three times as hard and from another seed. In rev-vdW-DF2 its top was over 0.1 eV lower (about 14% of a typical barrier) in 24, and that much higher in 11. Only 10 of the lower ones were converged saddles that lead to the products, and those were at most 0.5 eV lower.", "As a test of the program alone, VASP made r²SCAN+rVV10 single points on the same structures for 1099 steps of smaller fragments without spin. Its barriers differed from our DFT code's by a mean 0.004 eV (0.6% of their mean size), and by at most 0.03."], "outcome": "The top is a saddle that was converged on DFT's forces, with a negative curvature along its mode. DFT relaxations from its two sides gave the structures before and after it. Those could stop at 0.05 eV/Å, so either may be a shelf and no true minimum.", "reaction_energy_eV": {"rev-vdW-DF2": -1.75, "r²SCAN+rVV10": -1.62, "optB88-vdW": -1.76, "RPBE": -2.07, "range": "0.45 eV, 25% of their mean size (0.14 eV without RPBE)", "signs": "agree"}, "in_rev-vdW-DF2": {"apart": {"RuOF4*": "Ru to 3 Ru; F to 1 Ru (×3); O to 2 Ru", "B*": "B to 3 Ru", "RuOF3*": "Ru to 2 Ru; F to 1 Ru (×2); O to 1 Ru", "BF*": "B to 3 Ru"}, "along_the_path": {"before": {"eV_against_the_top_on_the_structures_mesh": -0.82, "parting_Ru1–F2_Å": 2.01, "forming_F2–B7_Å": 3.21, "bonded": "Ru to 3 Ru; F to 1 Ru (×3); O to 3 Ru; B to 3 Ru"}, "top": {"eV_against_the_top_on_the_structures_mesh": 0.0, "parting_Ru1–F2_Å": 2.08, "forming_F2–B7_Å": 2.08, "bonded": "Ru to 3 Ru; F to 1 Ru (×3); O to 2 Ru; B to 3 Ru"}, "after": {"eV_against_the_top_on_the_structures_mesh": -2.37, "parting_Ru1–F2_Å": 3.56, "forming_F2–B7_Å": 1.3, "bonded": "Ru to 3 Ru; F to 1 Ru (×2); O to 2 Ru; B to 3 Ru"}}, "at_the_top": {"bonds_to_the_slab_Å": {"Ru1–Ru(s)": [2.46, 2.64, 2.77], "F2–Ru(s)": [2.25], "F3–Ru(s)": [2.15], "F5–Ru(s)": [2.1], "O6–Ru(s)": [2.01, 2.12], "B7–Ru(s)": [1.98, 1.98, 2.37]}, "own_bonds_Å": {"Ru1–F2": 2.08, "Ru1–F3": 2.1, "Ru1–F4": 1.89, "Ru1–F5": 2.0, "Ru1–O6": 2.04}, "bader_charge_e": -1.54, "bader_charges_e": {"Ru1": 1.42, "F2": -0.61, "F3": -0.62, "F4": -0.52, "F5": -0.58, "O6": -0.85, "B7": 0.22}, "work_function_eV": {"clean": 5.3, "with_it": 6.47}, "d_band_centre_of_the_bonded_atoms_when_clean_eV": -1.46, "largest_move_of_a_slab_atom_Å": 0.12, "wavenumbers_cm-1": "269i 64 78 113 146 153 162 192 208 214 296 309 333 345 364 368 470 492 512 559 605", "structure_Å": "Ru1 0.00 0.00 2.05; F2 0.72 1.93 2.34; F3 -1.85 0.99 2.04; F4 -0.30 -0.20 3.90; F5 1.83 -0.80 2.17; O6 -0.65 -1.86 1.51; B7 0.41 3.74 1.38; Ru(s) -1.03 -0.69 -0.07; Ru(s) 1.82 -0.66 0.07; Ru(s) 0.42 1.74 0.11; Ru(s) -2.31 1.65 0.05; Ru(s) 0.41 -3.00 0.07; Ru(s) 1.84 4.04 0.04; Ru(s) -1.03 4.05 0.06"}}, "run_times": ["a search for a fragment's poses with the learned potential PET-MAD (70 atoms): 624 s on 16 vCPUs (AMD EPYC).", "a search for a step's saddles with the learned potential PET-MAD (71 atoms): 1,718 s on 16 vCPUs (Intel Xeon).", "rev-vdW-DF2 search for a saddle and its ends in our DFT code, with the learned potential PET-MAD choosing the steps (71 atoms): 9,967 s on 16 vCPUs (Intel Xeon).", "rev-vdW-DF2 relaxation of a slab in our DFT code (64 atoms): 29 s on 16 vCPUs (AMD EPYC).", "rev-vdW-DF2 single point on a slab in our DFT code, with a search for lower electronic states, 3 runs (64 to 71 atoms): 16 to 310 s each on 16 vCPUs (AMD EPYC).", "r²SCAN+rVV10 single point on a slab in our DFT code, with a search for lower electronic states, 2 runs (64 to 71 atoms): 130 to 208 s each on 16 vCPUs (AMD EPYC).", "optB88-vdW single point on a slab in our DFT code, with a search for lower electronic states, 2 runs (64 to 71 atoms): 32 to 82 s each on 16 vCPUs (AMD EPYC, Intel Xeon).", "RPBE single point on a slab in our DFT code, with a search for lower electronic states, 2 runs (64 to 71 atoms): 24 to 36 s each on 16 vCPUs (AMD EPYC).", "searches for saddles and their ends with a learned potential, and not DFT (71 atoms): 33 s on one shared H100.", "rev-vdW-DF2 force constants of an adsorbate by finite differences in our DFT code, 2 runs (71 atoms): 195 to 377 s each on 16 vCPUs (AMD EPYC)."]}